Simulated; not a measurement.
{"reaction": "IrF3 + NH3 → IrF2(NH2) + HF", "what": "Exchange of F in iridium trifluoride with NH3, in the gas", "ligands": {"NH2": "amido"}, "about": "Each species is calculated as one uncharged molecule in vacuum, in its lowest form found, whatever its form in a real solid, liquid or vapour. Molecules are chosen to fill series, and some have never been made.", "series": ["Exchange of F in MF3 with NH3, in the gas", "Exchange of X in IrX3 with NH3, in the gas", "Exchange of F in IrF3 with a co-reactant, in the gas"], "method": {"program": "The DFT code, in Gaussian basis sets, with all electrons and scalar relativity (X2C).", "structures": "Shapes, conformers and spins were searched with the learned potential OrbMol-v2. The lowest few of each spin were then relaxed in PBE0-D3(BJ), which also gave the harmonic vibrations. That used x2c-TZVPPall on C and H, and the energies' basis on other atoms.", "energies": "Single points on those structures, each with a search for lower electronic states, in x2c-TZVPPall (quadruple zeta from K on) with added diffuse functions, and with no counterpoise correction. Open shells are unrestricted, and so is a singlet where that lowers it. Each species has the spin that is lowest in ωB97M-V, which is the main method. ωB97M(2) is a double hybrid. Its second-order term can fail badly for a partly filled d shell, above all in the first row.", "CCSD(T)": "On restricted Hartree–Fock orbitals, in x2c-TZVPPall, plus MP2's change on going to x2c-QZVPPall with added diffuse functions. Hf to Hg instead have cc-pwCVTZ-PP and cc-pwCVQZ-PP, with core potentials. The valence is correlated, with any shells just under it, and the rest is frozen. It isn't extrapolated to a complete basis. Where CCSD(T)'s reference wasn't Hartree–Fock's lowest determinant, both runs of MP2 kept that reference, by maximum overlap. ", "thermal_terms": "An ideal gas at 1 bar, of rigid rotors with PBE0-D3(BJ)'s unscaled harmonic vibrations. The entropy of modes under about 100 cm⁻¹ is damped by Grimme's formula. Only one conformer counts, so entropies and free energies of floppy molecules are rough. All the methods share these terms, and the spin–orbit shift.", "charges_and_bond_orders": "Intrinsic charges and spin populations come from the DFT code's own form of intrinsic atomic orbitals, and bond orders are Wiberg–Mayer indices in similar orbitals.", "spin_orbit_coupling": "Its shift is that of self-consistent two-component PBE0, in a triple-zeta basis with spin–orbit core potentials on heavy atoms. A light degenerate radical has its first-order lowering instead, and a free F, Cl or Br atom has its hydride's shift plus that lowering (an atom's from the DFT code's built-in PBE atom)."}, "check_against_measurements": "This reaction counts as unchecked, as the check had too few cases like it. On 30 measured exchange enthalpies (nearly all the mean, per ligand, of replacing all of a centre's halides, methyls or hydrides with HF or water), ωB97M-V is off by a mean of 5 kJ/mol (11%), and passes the marks that were set beforehand.", "check_of_the_search": "Of 139 random reactions that were searched again, with 2.5 times the effort and other random starts, 0 of 263 species and 2 of 32 saddles came out over 4 kJ/mol lower. The largest fall in a barrier was 41 kJ/mol (13%). The reaction enthalpies moved by a mean of 0.1 kJ/mol (0.04%). That leaves out 1 whose repeat hadn't ended.", "doubts": ["Some of these results are doubtful; see the notes after them."], "products_less_reactants": {"enthalpy_at_298_K_kJ_per_mol": {"ωB97M-V": -67.3, "PBE0-D3(BJ)": -77.1, "r²SCAN-D4": -63.3, "ωB97M(2)": -86.6, "CCSD(T)": -91.2}, "agreement": "The 5 values agree on its sign. They span 28 kJ/mol, or 41% of ωB97M-V's.", "its_parts_kJ_per_mol": {"ωB97M-V electronic energy": -78.0, "spin–orbit shift": 11.6, "PBE0-D3(BJ) zero-point energy": 0.0, "heating to 298 K": -0.9}, "PBE0-D3(BJ)_entropy_at_298_K_J_per_mol_K": -28, "ωB97M-V_Gibbs_energy_at_1_bar_kJ_per_mol": {"298 K": -59, "500 K": -54, "700 K": -50}, "D3(BJ)_dispersion's_part_of_PBE0's_value_kJ_per_mol": -2.3}, "barrier": {"path": "One step, in the reactant's spin, in which one molecule of the co-reactant binds to the centre, and passes a hydrogen to the leaving ligand's donor atom. No other mechanism was searched, and one may be faster. No saddle in the product's spin was searched, nor the crossing to it, so the real rate may be higher or lower by powers of ten. Any complex of the two reactants isn't calculated here. Where a Lewis acid meets a base such as NH3 or H2O, the barrier from their complex can be higher by 100 kJ/mol or more.", "no_result": "The search ended on a saddle point, at -60 kJ/mol from the separate reactants in ωB97M-V's enthalpy, but there the moving hydrogen is 2.6 Å from the N that it leaves or joins, with almost no bond to it. So that is the top of a whole molecule's turning or parting, and isn't taken as this step's barrier. The transfer itself may have no saddle, or one that was missed."}, "species": [{"species": "IrF3", "name": "iridium trifluoride", "formula": "F3Ir", "spin": "triplet", "⟨S²⟩_in_ωB97M-V": 2.015, "spins_tried": ["singlet", "triplet", "quintet"], "electronic_energies_of_other_low_spins_over_this_one_kJ_per_mol": {"broken-symmetry singlet (a mixture of spins, with ⟨S²⟩ = 1.00 in ωB97M-V)": {"ωB97M-V": 34.5, "PBE0-D3(BJ)": 34.4, "r²SCAN-D4": 33.3, "ωB97M(2)": 34.2}}, "starts_relaxed": {"by the learned potential": 54, "by DFT, until clearly higher": 15}, "in_PBE0-D3(BJ)": {"bonds_to_the_centre": [{"ligand": "F", "count": 2, "distances_Å": {"Ir–F": 1.83}, "bond_order": 0.75, "relaxed_force_constant_N_per_m": 513, "ligand's_intrinsic_charge_e": -0.48}, {"ligand": "F", "count": 1, "distances_Å": {"Ir–F": 1.843}, "bond_order": 0.82, "relaxed_force_constant_N_per_m": 472, "ligand's_intrinsic_charge_e": -0.44}], "angles_degrees": {"F–Ir–F": [98, 165]}, "centre's_charge_e": {"intrinsic": 1.41, "Bader": 1.62}, "centre's_intrinsic_spin_population": 1.55, "dipole_moment_D": 2.08, "highest_filled_level_eV": -8.54, "orbital_gap_eV": 3.99, "zero_point_energy_kJ_per_mol": 15.6, "entropy_at_298_K_J_per_mol_K": 323, "strongest_harmonic_infrared_bands_[cm⁻¹,km/mol]": [[121, 5], [193, 13], [674, 64], [711, 215]], "atoms_Å": "Ir 0.000 0.000 0.000; F 1.019 -0.433 -1.457; F 0.037 1.831 -0.209; F -1.029 -0.052 1.512"}}, {"species": "NH3", "name": "ammonia", "formula": "H3N", "smiles": "N", "spin": "singlet"}, {"species": "IrF2(NH2)", "name": "amidodifluoroiridium", "formula": "H2F2IrN", "spin": "singlet", "spins_tried": ["singlet", "triplet", "quintet"], "electronic_energies_of_other_low_spins_over_this_one_kJ_per_mol": {"triplet": {"ωB97M-V": 16.4, "PBE0-D3(BJ)": 15.0, "r²SCAN-D4": 8.5, "ωB97M(2)": 29.0}}, "starts_relaxed": {"by the learned potential": 58, "by DFT, until clearly higher": 17}, "in_PBE0-D3(BJ)": {"bonds_to_the_centre": [{"ligand": "F", "count": 2, "distances_Å": {"Ir–F": 1.836}, "bond_order": 0.68, "relaxed_force_constant_N_per_m": 480, "ligand's_intrinsic_charge_e": -0.5}, {"ligand": "NH2", "count": 1, "distances_Å": {"Ir–N": 1.782}, "bond_order": 1.32, "relaxed_force_constant_N_per_m": 615, "ligand's_intrinsic_charge_e": -0.05}], "angles_degrees": {"F–Ir–F": [128], "F–Ir–N": [116]}, "centre's_charge_e": {"intrinsic": 1.04, "Bader": 1.3}, "dipole_moment_D": 3.9, "highest_filled_level_eV": -6.9, "orbital_gap_eV": 4.19, "zero_point_energy_kJ_per_mol": 81.4, "entropy_at_298_K_J_per_mol_K": 314, "strongest_harmonic_infrared_bands_[cm⁻¹,km/mol]": [[662, 120], [693, 235], [850, 20], [3490, 41], [3607, 43]], "atoms_Å": "Ir 0.000 0.000 0.000; F -0.641 0.533 -1.636; F 1.732 -0.406 0.453; N -1.204 -0.141 1.305; H -1.435 0.635 1.915; H -1.706 -1.003 1.488"}}, {"species": "HF", "name": "hydrogen fluoride", "formula": "HF", "smiles": "F", "spin": "singlet"}], "notes_on_the_results": {"doubts": ["In ωB97M-V the triplet of IrF2(NH2) is only 16 kJ/mol higher, which is too little to be sure of its spin.", "The DFT code warned of IrF3 in CCSD(T) (reference not lowest), so that method's value is less sure."]}, "run_times": ["search over shapes, conformers and spins, with the learned potential OrbMol-v2, 4 runs (2 to 6 atoms): 10 to 43 s each on 4 vCPUs (AMD EPYC).", "PBE0-D3(BJ) relaxations and vibrations, in the DFT code, 4 runs (2 to 6 atoms): 4 to 2,615 s each on 4 vCPUs (AMD EPYC).", "single points in four functionals, with PBE0's charges and bond orders, in the DFT code, 7 runs (2 to 8 atoms): 9 to 267 s each on 4 vCPUs (AMD EPYC).", "PBE0 single points without and with spin–orbit coupling, in the DFT code, 5 runs (2 to 8 atoms): 3 to 39 s each on 4 vCPUs (AMD EPYC).", "CCSD(T) in a triple-zeta basis, and MP2 in a quadruple-zeta one, in the DFT code, 3 runs (4 to 6 atoms): 38 to 276 s each on 8 vCPUs (AMD EPYC).", "CCSD(T) in a triple-zeta basis, and MP2 in a quadruple-zeta one, in the DFT code, 2 runs (2 to 4 atoms): 3 s each on 4 vCPUs (AMD EPYC).", "search for the saddle point, with the learned potential OrbMol-v2 (8 atoms): 95 s on 4 vCPUs (AMD EPYC).", "PBE0-D3(BJ) saddle search and vibrations, in the DFT code (8 atoms): 1,101 s on 4 vCPUs (AMD EPYC).", "CCSD(T) in a triple-zeta basis, and MP2 in a quadruple-zeta one, in the DFT code (8 atoms): 432 s on 16 vCPUs (AMD EPYC)."]}